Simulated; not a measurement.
{"material": "amorphous Ti₀.₈Hf₀.₂O₁.₂₂N₀.₅₂ on Si", "family": "amorphous insulators on silicon, germanium and other cubic channels", "design": {"channel": "Si", "host": "Ti", "guest": "Hf", "share": 0.2, "nitrogen": 0.3}, "what": "band alignment of amorphous Ti₀.₈Hf₀.₂O₁.₂₂N₀.₅₂ and Si(001), as the mean of 10 stacks", "method": "A stack is periodic, with two abrupt interfaces on Si(001), and has no native oxide, interlayer or hydrogen. No fixed charge is added. The insulator has just enough extra anions to take the electrons of the faces' cut bonds. The insulator was melted and quenched between the faces by the learned potential PET-MAD, with every mass set to 25 u, under restraints that keep the channel whole, its back bonds free of anions, the anions apart and the film unpolarised. Then r²SCAN relaxed it for up to about eight steps at one k-point, with the channel's inner planes held, and lined up the two sides by the potentials at their atoms. The insulator's edges are medians over 5 cells of the glass alone, which PET-MAD quenched and r²SCAN relaxed. They are from PBE0 with 1/ε∞ of exact exchange, in one snapshot of PET-MAD's zero-point and 300 K vibrations. The channel's edges are HSE06's at r²SCAN's lattice, with the valence edge raised as spin–orbit coupling raises r²SCAN's. The code is our DFT code, but for the channel's lattice and spin–orbit shift and the glass's ε∞, which are VASP's. VASP is version 6.6.1, in our patched build r9 for the channel, and our patched build r10 for the permittivity. Stacks and cells of the glass are tested by their structures, with limits of our own, and those that fail are left out of the means. A stack fails if no chain of bonds leads through its insulator, if it holds a molecule of N₂, or if it partly crystallised. A cell of the glass fails for either of the last two reasons, and also counts as partly crystallised if neighbouring cations' bond-order vectors q₆ overlap by over 0.5 on average. One with a bond between two anions is also run in r²SCAN on 2×2×2 k-points, and fails unless it has a gap of at least 0.5 eV there. Any that fail several tests are counted under only one. The method's own check against measurements was made without these tests. In 1 of the 5 cells of the glass that count, the conduction edge passes over a different number of empty levels in the snapshot than at rest, so its shift with the vibrations is partly a change of level. PET-MAD gives forces in two ways, as the gradient of its energy and by a quicker direct prediction, which needn't agree with it. The glass alone was quenched with the gradient. The stacks, and the glasses in the method's own check against measurements, were quenched with the direct forces. On average, the middles of the stacks' films are 99% as dense as the glass. The optical permittivity is from r²SCAN in VASP.", "check_against_measurements": {"summary": "This method failed its check, against internal photoemission from one group on 12 channels and photoemission from seven groups on silicon. Between channels, a change in the insulator's conduction edge over the channel's valence edge was 0.68 eV off (root mean square), where 0.5 was allowed and predicting no change gives 0.70. A change of insulator was 0.69 eV off for electrons, against 0.64, and 0.87 for holes, against 0.92. Without silica, both were about twice as far off as predicting no change. Against internal photoemission, the conduction edges of insulators other than silica lay 0.5 eV too low on silicon, on average, and 0.5 eV too high on germanium. Barriers for holes were 0.7 eV too high on average, and Al₂O₃'s and HfO₂'s on silicon 0.9 to 2.3 eV too high. Nine of the alloy channels weren't compared, SiGe among them. The channel's gap, which the barrier for electrons subtracts, is unchecked, as are the density, the permittivity and the bonds.", "properties": {}}, "caveats": ["The potential feels no long-range field, and it sets where the ions near the interface end up, and so the interface's dipole. Melting eight pairs again in r²SCAN moved their mean barriers by up to 0.7 eV, and the standard errors leave that out.", "A stack has a gap if r²SCAN gives it over 0.3 eV at its one k-point. The others are averaged in, and the mean is unsound if they are the majority.", "By our own rule, a cell is partly crystallised if its cations' strongest Bragg peak is over half a perfect crystal's. Glassy ones have 0.15 to 0.4 of it, and some lie between.", "The hybrid's gaps of these glasses can miss those of real films by about 2 eV either way. Silica's is 9.9 eV against a measured 8.9 (Afanas'ev and Stesmans, 2000)."], "against_photoemission": "This very pair wasn't compared. In the check's TiO₂ on Si, the barrier for holes is 1.13 eV above one group's measured value. Nitrogen moves the valence edge, and this design may miss by another amount.", "percent_of_stacks_with_a_gap": 30.0, "channel_gap_ev": 1.117, "values": {"electron_barrier_ev": null, "hole_barrier_ev": null, "insulator_gap_ev": 3.084, "density_g_cm3": 4.913, "optical_permittivity": 6.006}, "standard_errors_of_sampling": {"electron_barrier_ev": 0.102, "hole_barrier_ev": 0.09, "insulator_gap_ev": 0.166, "density_g_cm3": 0.011, "optical_permittivity": 0.087}, "standard_deviation_between_stacks_ev": 0.122, "with_the_glass_edges_from": {"r2scan": {"electron_barrier_ev": null, "hole_barrier_ev": null}, "hse06": {"electron_barrier_ev": null, "hole_barrier_ev": null}, "dielectric_dependent_pbe0_at_rest": {"electron_barrier_ev": null, "hole_barrier_ev": null}}, "tests_of_the_structures": {"stacks": {"calculated": 10, "passed": 10}, "cells_of_the_glass": {"calculated": 5, "passed": 5}}, "definitions": "The barrier for holes is the channel's valence edge less the insulator's, and that for electrons is the insulator's conduction edge less the channel's. By our own rule, the glass's valence edge passes over one filled level for every 20 anions, which in oxides usually puts it 0.2 to 0.7 eV under the highest, and with nitrogen can put it further. Its conduction edge passes over up to as many empty levels that are spread over fewer than ten atoms.", "notes_on_the_results": {"why_null": "Most of this design's stacks have no gap, so charge can cross their interfaces and pin the line-up. The mean barriers are left null, as are those of each stack with no gap."}, "run_times": ["r²SCAN and HSE06 on the channel's crystal in our DFT code (8 atoms): 26 s on 16 vCPUs (Intel Xeon).", "melt and quench of the insulator on the channel with PET-MAD, 10 runs (225 atoms): 526 to 1,577 s each on 16 vCPUs (AMD EPYC, Intel Xeon).", "r²SCAN relaxation of the stack in our DFT code, 10 runs (225 atoms): 147 to 500 s each on 16 vCPUs (Intel Xeon).", "melt, quench and vibrations of the glass with PET-MAD, on its energy's gradient, 6 runs (107 atoms): 3,685 to 4,934 s each on 4 vCPUs (AMD EPYC).", "r²SCAN relaxation of the glass in our DFT code, 5 runs (107 atoms): 174 to 924 s each on 16 vCPUs (AMD EPYC, Intel Xeon).", "levels of the glass in our DFT code, once with HSE06 and twice with dielectric-dependent PBE0, 5 runs (107 atoms): 332 to 350 s each on 16 vCPUs (AMD EPYC).", "r²SCAN relaxation of the glass in our DFT code, with no result: 297 s on 16 vCPUs (AMD EPYC)."]}